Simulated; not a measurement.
{"formula": "C14H13AgBF4N5", "space_group": "P-1", "property": "surface energy and band edges", "of": {"face": "(0 0 1)", "termination": "H (out of CH), with H (out of AgH) at 0.16 Å, Ag (out of AgH) at 0.73 Å, C (out of CH) at 0.98 Å and C at 1.17 Å beneath it as cut"}, "method": {"name": "r²SCAN+rVV10 on a slab, with HSE06 for the band edges that are marked so", "program": "dft", "known_error": "In our tests on ten faces, ionisation energies were on average 0.4 eV off in HSE06 and 0.8 in r²SCAN, and up to 1.1 and 1.7 too low (MgO), and seven faces' affinities 0.3 and 0.4 eV off on average, and up to 0.9 and 1.2; the surface energy is untested."}, "notes": ["Layers, chains or molecules can stay where the learned potential left them, with forces under the limit, so the outer atoms' moves are unsure.", "The cut isn't flat, but goes round some atoms.", "The cut breaks 2.9 Ag–N (2.14 Å) bonds per nm², besides 1.5 Ag–Ag (2.94 Å) contacts, for the two new faces together.", "The slab is bare and stoichiometric. A learned potential (PET-OMat) chose its cut and starting positions, from which r²SCAN+rVV10 relaxed it, with its middle held. A reconstruction may have been missed.", "The remaining notes are on the crystal's structure and ground state.", "r²SCAN+rVV10 puts Cu's and Ag's filled d levels too high, so such a compound's gap is typically 0.6 to 1.1 eV too narrow, and can close."], "structure": {"cell": {"a": 7.238, "b": 9.537, "c": 11.893, "alpha": 74.94, "beta": 75.02, "gamma": 84.24}, "sites": [["Ag", "2i", 0.2096, 0.4817, 0.4755], ["B", "2i", 0.3135, 0.0918, 0.7938], ["C", "2i", 0.0585, 0.3456, 0.0913], ["C", "2i", 0.0947, 0.2878, 0.2094], ["C", "2i", 0.1192, 0.1388, 0.2549], ["C", "2i", 0.1066, 0.3801, 0.2809], ["C", "2i", 0.1455, 0.0886, 0.3701], ["C", "2i", 0.1507, 0.1869, 0.4366], ["C", "2i", 0.2042, 0.7673, 0.2112], ["C", "2i", 0.234, 0.8316, 0.0842], ["C", "2i", 0.3403, 0.7336, 0.5468], ["C", "2i", 0.3565, 0.5144, 0.6847], ["C", "2i", 0.3832, 0.8095, 0.6213], ["C", "2i", 0.4049, 0.5825, 0.7632], ["C", "2i", 0.4148, 0.7339, 0.7312], ["C", "2i", 0.4391, 0.4932, 0.8751], ["N", "2i", 0.0154, 0.4817, 0.057], ["N", "2i", 0.1351, 0.3314, 0.391], ["N", "2i", 0.1801, 0.716, 0.313], ["N", "2i", 0.3231, 0.5889, 0.5792], ["N", "2i", 0.488, 0.5511, 0.9491], ["H", "2i", 0.0676, 0.2716, 0.0335], ["H", "2i", 0.1135, 0.0642, 0.2014], ["H", "2i", 0.0933, 0.4967, 0.2475], ["H", "2i", 0.1022, 0.8875, 0.0654], ["H", "2i", 0.1625, -0.0265, 0.4077], ["H", "2i", 0.1709, 0.1535, 0.5271], ["H", "2i", 0.2757, 0.7475, 0.0342], ["H", "2i", 0.3194, 0.7867, 0.4585], ["H", "2i", 0.3419, 0.3976, 0.7077], ["H", "2i", 0.3483, 0.909, 0.0561], ["H", "2i", 0.3909, 0.9269, 0.5939], ["H", "2i", 0.4202, 0.3764, 0.895], ["H", "2i", 0.448, 0.7906, 0.7911], ["F", "2i", 0.1711, -0.0113, 0.8307], ["F", "2i", 0.2699, 0.1887, 0.8688], ["F", "2i", 0.3211, 0.1694, 0.6745], ["F", "2i", 0.491, 0.0214, 0.8007]], "relaxed_in": "r²SCAN+rVV10", "starting_structure": "a measured one from the Crystallography Open Database", "slab": {"atoms": 228, "thickness_A": 33.4, "surface_cell": {"a": 7.24, "b": 9.54, "gamma": 84.2}}}, "values": {"surface_energy_J_per_m2": 0.37, "ionisation_energy_eV": 5.11, "electron_affinity_eV": 2.97, "ionisation_energy_hse06_eV": 5.75, "electron_affinity_hse06_eV": 2.55, "gap_at_face_eV": 2.14, "tensile_surface_stress_averaged_over_directions_N_per_m": 0.2, "outer_atoms_move_out_from_slab_middle_A": {"H": 0.17}}, "ground_state": {"method": "r²SCAN+rVV10", "program": "dft", "energy_above_hull_meV_per_atom": 271, "magnetic_order": "none"}, "notes_on_the_results": {"notes": ["The remaining notes are on the crystal's structure and ground state.", "Its volume ends 6% smaller than in the measured structure from which it began. The calculation leaves out thermal and zero-point expansion."]}, "run_times": {"this_property": ["The learned potential PET-OMat, first guess at the structure, which DFT may not use (76 atoms): 23 s on 4 vCPUs (Intel Xeon).", "The learned potential PET-OMat, screening and relaxations of candidate slabs, 6 runs: from 9 s (at most 128 atoms) to 21 min (at most 200 atoms, 10 faces) on 16 vCPUs, summing to 39 min.", "r²SCAN+rVV10 relaxation in a fixed cell, 6 runs (cell with vacuum): from 3.2 min (152 atoms, 6 k-points, 17 steps) to 9.1 min (228 atoms, 4 k-points, 15 steps) on 16 vCPUs, summing to 32 min.", "r²SCAN+rVV10 single point, 15 runs: from 8 s (76 atoms, 18 k-points) to 5.8 min (228 atoms, 30 k-points, cell with vacuum) on 16 vCPUs, summing to 18 min.", "r²SCAN+rVV10 single point with band energies, 5 runs: from 11 s (76 atoms, 12 k-points, bands at 1 k-point) to 4.4 min (228 atoms, 6 k-points, bands at 17 k-points, cell with vacuum) on 16 vCPUs, summing to 8.5 min.", "HSE06 single point with band energies (76 atoms, 12 k-points, bands at 3 k-points): 55 s on 32 vCPUs (Intel Xeon).", "HSE06 single point, 2 runs (152 atoms, 4 k-points, cell with vacuum): 3.0 to 3.5 min each on 16 vCPUs (Intel Xeon).", "Together these used 28 vCPU-hours.", "These runs were for 4 cuts of its faces together."]}}